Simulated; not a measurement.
{"formula": "AgScF4", "space_group": "P2_1/c", "property": "Bader charges", "method": {"name": "r²SCAN, with Bader's analysis of the density", "program": "our DFT code", "known_error": "In our tests on over 100 crystals, our DFT code's and VASP's mean charges of an element differed by 0.01 e in the median, and by about 0.3 e at most, in perchlorates, where our DFT code's match a calculation with all the electrons."}, "notes": ["A Bader charge is not an oxidation state: in a salt it's usually smaller, and in an alloy it also counts how the atoms share the space.", "Our own script averages the atoms' charges, and gives any maximum of the density on a bond between two like atoms of a non-metal or metalloid to those atoms.", "The remaining notes are on the crystal's structure and ground state.", "r²SCAN puts Cu's and Ag's filled d levels too high, so such a compound's gap is typically 1 to 2 eV too narrow, and can close."], "structure": {"cell": {"a": 5.922, "b": 5.215, "c": 5.621, "beta": 99.43}, "sites": [["Ag", "2a", 0, 0, 0], ["Sc", "2d", 0.5, 0, 0.5], ["F", "4e", 0.1905, 0.1427, 0.3977], ["F", "4e", 0.3977, 0.6933, 0.2807]], "relaxed_in": "r²SCAN", "starting_structure": "a calculated one from the Alexandria database"}, "values": {"mean_charges_e": {"Ag": 0.81, "Sc": 2.26, "F": -0.77}, "mean_basin_volumes_Å3": {"Ag": 20.4, "Sc": 8.1, "F": 14.3}}, "ground_state": {"method": "r²SCAN", "program": "our DFT code", "energy_above_hull_meV_per_atom": 25, "magnetic_order": "none"}, "run_times": {"this_property": ["Our DFT code, r²SCAN single point with Bader charges (12 atoms, 224 k-points): 20 s on 4 vCPUs (AMD EPYC)."]}}